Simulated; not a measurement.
{"formula": "C10H12N6O4S2", "space_group": "P-1", "property": "refractive index and optical absorption", "method": {"name": "r²SCAN+rVV10 by independent particles, moved to HSE06's gap, without excitons, local fields, phonons or spin–orbit coupling", "program": "dft", "known_error": "In our tests on three crystals of molecules or rare-gas atoms the refractive index was 6 to 9% too high, partly because their relaxed cells are denser than the measured ones."}, "notes": ["Local fields, which are strong in a molecule or a molecular ion, would lower the index most along its bonds, and can halve the birefringence, though they hardly changed a carbonate's.", "The onsets rest on HSE06's gap, which is too narrow in such crystals, and leave out excitons, which lower a real edge and so take back much of that error, or reverse it. In our two tests, that gap lay 0.3 and 0.4 eV above the measured edge of absorption.", "Coordinates of k are in the reciprocal axes of the conventional cell.", "The remaining notes are on the crystal's structure and ground state.", "In a crystal of molecules, the gap in r²SCAN+rVV10 was typically 35 to 45% narrower than by G₀W₀ in our tests."], "structure": {"cell": {"a": 5.069, "b": 10.7, "c": 13.437, "alpha": 70.3, "beta": 87.66, "gamma": 83.18}, "sites": [["C", "2i", 0.0118, 0.2285, 0.2075], ["C", "2i", 0.0946, 0.0933, 0.2551], ["C", "2i", 0.0986, 0.5685, 0.3045], ["C", "2i", 0.2321, 0.3741, 0.586], ["C", "2i", 0.3119, 0.0364, 0.213], ["C", "2i", 0.3244, 0.9335, 0.9265], ["C", "2i", 0.3751, 0.8384, 0.5468], ["C", "2i", 0.3407, 0.251, 0.083], ["C", "2i", 0.4395, 0.1163, 0.1247], ["C", "2i", 0.4149, 0.199, 0.5224], ["H", "2i", 0.0105, 0.9662, 0.6768], ["H", "2i", 0.156, 0.7224, 0.7621], ["H", "2i", 0.1081, 0.0979, 0.9409], ["H", "2i", 0.1424, 0.4903, 0.0981], ["H", "2i", 0.1632, 0.6688, 0.0535], ["H", "2i", 0.2334, 0.765, 0.5743], ["H", "2i", 0.2733, 0.9367, 0.5045], ["H", "2i", 0.3829, 0.9315, 0.2498], ["H", "2i", 0.3931, 0.1316, 0.8631], ["H", "2i", 0.4717, 0.8467, 0.6152], ["H", "2i", 0.4351, 0.3163, 0.0144], ["H", "2i", 0.451, 0.6121, 0.5159], ["O", "2i", 0.1834, 0.8536, 0.9884], ["O", "2i", 0.2515, 0.1257, 0.5725], ["O", "2i", 0.4925, 0.6716, 0.1978], ["O", "2i", 0.4831, 0.4236, 0.2533], ["N", "2i", 0.0323, 0.5314, 0.6458], ["N", "2i", 0.132, 0.3064, 0.1226], ["N", "2i", 0.2235, 0.4989, 0.5829], ["N", "2i", 0.2158, 0.5739, 0.1035], ["N", "2i", 0.2686, 0.0651, 0.9038], ["N", "2i", 0.4133, 0.3243, 0.5281], ["S", "2i", -0.0014, 0.2853, 0.6682], ["S", "2i", 0.3524, 0.5568, 0.2122]], "relaxed_in": "r²SCAN+rVV10", "starting_structure": "a measured one from the Crystallography Open Database"}, "values": {"refractive_index_at_long_wavelengths": 1.77, "electronic_permittivity": 3.13, "refractive_index_at_589_nm": 1.81, "refractive_index_at_589_nm_by_polarisation": {"at 42° from c": 1.55, "at 37° from b": 1.9, "at 51° from c": 1.95}, "birefringence_at_long_wavelengths": 0.355, "birefringence_at_589_nm": 0.4, "abbe_number": 25, "onset_of_direct_absorption_at_1_per_μm_eV": 4.44, "onset_above_band_gap_eV": 0.01, "onset_of_direct_absorption_at_10_per_μm_eV": 4.64, "direct_absorption_at_589_nm_per_μm": 0, "efficiency_of_an_ideal_solar_cell_0.5_μm_thick_by_direct_absorption_percent": 0.0}, "ground_state": {"method": "r²SCAN+rVV10", "program": "dft", "energy_above_hull_meV_per_atom": 220, "magnetic_order": "none"}, "notes_on_the_results": {"notes": ["Every transition is moved up by 0.87 eV, which makes the least direct gap 4.44 eV, as in HSE06. That is also its band gap, to within 0.02 eV.", "The transition across r²SCAN+rVV10's least direct gap, at a point near k = (0.5, 0.12, 0.29), is weak: its Kane energy 2|p|²/m is 0.19 eV, as a mean over polarisations. The first transition at that point whose mean Kane energy is 1 eV or more lies 0.22 eV higher.", "Some polarisation reaches 1 per μm at 4.44 eV, and at 4.68 eV all of them do, a spread of 0.24 eV. The first polarisation lies at 46° from c and the last at 22° from b, 84° apart.", "Up to 11 eV, the mean ε₂, smoothed by 0.1 eV, has peaks of 3.1 at 6.1 eV, 2.8 at 7.0 eV, 1.8 at 8.0 eV and 1.7 at 9.3 eV.", "The remaining notes are on the crystal's structure and ground state.", "Its volume ends 8% smaller than in the measured structure from which it began. The calculation leaves out thermal and zero-point expansion."]}, "run_times": {"this_property": ["HSE06 single point with band energies (68 atoms, 12 k-points, bands at 8 k-points): 56 s on 32 vCPUs (Intel Xeon).", "r²SCAN+rVV10 single point with independent-particle optics (68 atoms, 30 k-points, 283 bands, k·p interpolation between the k-points): 1.9 min on 16 vCPUs (Intel Xeon).", "r²SCAN+rVV10 single point with independent-particle optics (68 atoms, 30 k-points, 1 k-point for the optics, 103 empty bands): 42 s on 16 vCPUs (AMD EPYC).", "Together these used 72 vCPU-minutes."]}}